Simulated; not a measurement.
{"formula": "Y4AsTe3", "space_group": "I4/mmm", "property": "orbital make-up of the electronic states", "method": {"name": "r²SCAN+rVV10, with Löwdin's projections of the states", "program": "our DFT code", "known_error": "In our tests on 61 crystals, our DFT code and VASP agreed within 0.05 eV on a centre and 1 point on a share nine times in ten, but another choice of orbitals often changes a share by 10 to 60% of itself, and typically moves a centre by 0.1 eV, or by 0.3 for an early metal's d and 0.7 for a metal's p."}, "notes": ["Our DFT code projects the states on free atoms' orbitals, made orthogonal by Löwdin's method, and our own script averages over energy, so counts and shares are approximate.", "A shell's centre is the mean energy of the middle 80% of its filled states, over all its element's atoms, and its marks are the means around their 10% and 90% points. Its count includes its share of the bonds, so a formally empty shell has one too.", "Energies are from the Fermi level, and states are counted down to −17 eV. A shell may have gaps between its marks, so its centre is a mean and needn't be a level. Weight in a distant band can pull a mark far out, and the centre too.", "Densities of states are of both spins, and are converged to about 5%, except beside narrow peaks and in dips. Those at the Fermi level are averaged over about 0.1 eV, so beside a steep edge they take in its tail.", "The rest of the states lies in shells that aren't named, such as most elements' outer s, or in no orbital, as between the atoms. Most metals' empty p shells aren't projected on, so their neighbours' counts and shares take in part of that weight.", "The d shell of Y is wide enough to take in part of the neighbours' states, so its weight in the filled states and at the Fermi level can be too high.", "These states are calculated without spin–orbit coupling, which would split Te 5p."], "caution": "The crystal's structure or ground state is in some doubt; see the notes after the results.", "structure": {"cell": {"a": 6.053, "c": 12.185}, "sites": [["Y", "4c", 0, 0.5, 0], ["Y", "4e", 0, 0, 0.2285], ["As", "2a", 0, 0, 0], ["Te", "2b", 0, 0, 0.5], ["Te", "4d", 0, 0.5, 0.25]], "relaxed_in": "r²SCAN+rVV10", "starting_structure": "a calculated one from the Alexandria database"}, "values": {"filled_shells": {"Y 4d": {"electrons_per_atom": 2.2, "centre_eV": null, "lower_mark_eV": null, "upper_mark_eV": -0.3}, "As 4s": {"electrons_per_atom": 1.5, "centre_eV": -11.42, "lower_mark_eV": -11.5, "upper_mark_eV": -11.2}, "As 4p": {"electrons_per_atom": 4.0, "centre_eV": -3.33, "lower_mark_eV": -4.7, "upper_mark_eV": -2.7}, "Te 5s": {"electrons_per_atom": 1.6, "centre_eV": -12.97, "lower_mark_eV": -13.3, "upper_mark_eV": -12.6}, "Te 5p": {"electrons_per_atom": 4.5, "centre_eV": -4.65, "lower_mark_eV": -5.8, "upper_mark_eV": -3.5}}, "states_at_the_fermi_level_per_eV_per_atom": 0.41, "mean_states_per_eV_per_atom_in_ranges_from_the_fermi_level": {"−1.5 to 0 eV": 0.25, "−0.3 to 0 eV": 0.4, "0 to 0.3 eV": 0.43, "0 to 1.5 eV": 0.78}, "shares_at_the_fermi_level_percent": {"Y 4d": 85, "Te 5p": 6, "As 4p": 2, "Te 5s": 1, "the rest": 7}, "states_at_the_fermi_level_per_eV_per_atom_of_its_element": {"Y 4d": 0.7, "As 4s": 0.003, "As 4p": 0.066, "Te 5s": 0.006, "Te 5p": 0.063}}, "ground_state": {"method": "r²SCAN+rVV10", "program": "our DFT code", "energy_above_hull_meV_per_atom": 56, "magnetic_order": "none"}, "notes_on_the_results": {"notes": ["Part of Y 4d lies far down, among the s bands, which pull its lower mark down to −9.3 eV, and can pull its centre too, which comes out at −3.44 eV, so neither is given as a value.", "Within 1.5 eV of the Fermi level the density of states, per eV and atom and averaged over about 0.1 eV, is highest (1.21) at the upper end of that range. Within 1.5 eV of the Fermi level it is lowest (0.059) at the lower end of that range.", "The remaining notes are on the crystal's structure and ground state.", "Another structure of this formula, one from Alexandria in space group Cmmm, lies 38 meV per atom below the crystal."]}, "run_times": {"this_property": ["Our DFT code, r²SCAN+rVV10 single point with density of states (8 atoms, 7×7×7 k-mesh, 12×12×12 k-mesh for the density of states): 27 s on 16 vCPUs (Intel Xeon)."]}}